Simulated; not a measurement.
{"formula": "Ca2BiTaO6", "space_group": "Cmc2_1", "property": "lattice thermal conductivity", "of": {"temperature_K": 300}, "method": {"name": "the phonons' Boltzmann equation with three-phonon, four-phonon and isotope scattering, and wave-like tunnelling between branches, on forces from r²SCAN", "program": "The DFT code, phono3py 4.13 and FourPhonon 1.3, with our own scripts for the force constants", "known_error": "In our test of r²SCAN near 300 K on 7 crystals with such strongly damped phonons, it was typically a factor of 1.4 from the measured value, and mostly too low."}, "notes": ["The crystal is taken as perfectly ordered, and any mixing of its elements on one kind of site, as in a solid solution, would usually lower the conductivity, and greatly if their masses differ widely.", "The conductivity is a mean over directions, for the perfect lattice as it is at 0 K, whether or not that survives to this temperature.", "The force constants were fitted to the forces in 70 randomly displaced supercells, with Born charges found by perturbation theory with r²SCAN.", "The strongest bonds set the cubic forces' share, which says little of a loosely held atom.", "The carriers' medians are weighted by the heat that each mode carries, and that of the free path needn't be the product of the other two. These medians follow whichever modes still carry the heat, so more scattering can raise them.", "Branches are counted from the lowest at each wavevector.", "The phonons' mesh has 270 wavevectors, and a listed mode's share of the heat is that of all its equivalent wavevectors together. The modes nearest Γ also stand for the longer waves that the mesh misses, so their shares, and those of the lowest frequencies, depend on the mesh. The four-phonon rates are sampled at random, so the lifetime and share of a mode that is scattered mostly that way can be far off.", "Tunnelling between branches is in the conductivity, and is left out of the shares of the heat and of the medians.", "An element's sites are numbered in the order in which the structure lists them.", "Wavevectors q are in the reciprocal axes of the conventional cell. After ≡ comes the shortest equivalent one.", "The vibrations are calculated without spin–orbit coupling, which can shift them with such heavy atoms.", "The remaining notes are on the crystal's structure and ground state.", "With spin–orbit coupling a gap in r²SCAN is usually too narrow, so it needn't be nearer the real one than the gap without."], "caution": "Some of these results are doubtful; see the notes after them.", "values": {"conductivity_W_per_m_K": 1.1, "conductivity_by_axis_W_per_m_K": {"a": 1.1, "b": 0.83, "c": 1.5}, "isotopically_pure_conductivity_W_per_m_K": 1.1, "conductivity_in_100_nm_grains_W_per_m_K": 1.0, "conductivity_by_axis_within_one_100_nm_grain_W_per_m_K": {"a": 1.0, "b": 0.8, "c": 1.3}, "frequency_below_which_heat_is_carried_in_100_nm_grains_cm-1": {"50%": 46, "90%": 394}, "percent_of_heat_by_the_lowest_three_branches_in_100_nm_grains": 58, "lattice_thermal_diffusivity_mm2_per_s": 0.53, "isochoric_heat_capacity_MJ_per_m3_K": 2.16, "heat_carriers": {"median_free_path_nm": 5.6, "median_speed_km_per_s": 2.1, "median_lifetime_ps": 2.2, "percent_of_heat_capacity_that_carries_half_the_heat": 0.81}, "frequency_below_which_heat_is_carried_cm-1": {"50%": 40, "90%": 353}, "percent_of_heat_by_frequency_cm-1": {"0 to 50": 61, "50 to 100": 15, "100 to 150": 3, "150 to 200": 3, "200 to 250": 3, "250 to 300": 2, "300 to 350": 3, "350 to 400": 2, "400 to 450": 3, "450 to 500": 2, "over 500": 4}, "percent_of_heat_by_branch": {"1": 11, "2": 40, "3": 14, "4": 3, "5": 2, "6": 2, "7 to 60": 29}, "modes_that_carry_the_most_heat": [{"branch": 2, "at": "q = (1/5, 0, 1/9)", "equivalent_wavevectors": 4, "frequency_cm-1": 29, "speed_km_per_s": 2.8, "lifetime_ps": 20, "percent_of_heat": 6.5}, {"branch": 2, "at": "q = (0, 0, 1/9)", "equivalent_wavevectors": 2, "frequency_cm-1": 13, "speed_km_per_s": 2.1, "lifetime_ps": 69, "percent_of_heat": 5.9}, {"branch": 3, "at": "q = (0, 0, 1/9)", "equivalent_wavevectors": 2, "frequency_cm-1": 34, "speed_km_per_s": 4.8, "lifetime_ps": 12, "percent_of_heat": 5.7}, {"branch": 2, "at": "q = (1/5, 0, 0)", "equivalent_wavevectors": 2, "frequency_cm-1": 17, "speed_km_per_s": 2.2, "lifetime_ps": 39, "percent_of_heat": 4.8}, {"branch": 2, "at": "q = (1/5, 1/3, 1/9)", "equivalent_wavevectors": 8, "frequency_cm-1": 32, "speed_km_per_s": 2.5, "lifetime_ps": 7.6, "percent_of_heat": 3.9}, {"branch": 2, "at": "q = (0, 1/3, 0)", "equivalent_wavevectors": 2, "frequency_cm-1": 19, "speed_km_per_s": 2.1, "lifetime_ps": 15, "percent_of_heat": 2.1}, {"branch": 2, "at": "q = (2/5, 1/3, 1/9)", "equivalent_wavevectors": 8, "frequency_cm-1": 44, "speed_km_per_s": 2.3, "lifetime_ps": 5.9, "percent_of_heat": 2.1}, {"branch": 2, "at": "q = (1/5, 1/3, 2/9)", "equivalent_wavevectors": 8, "frequency_cm-1": 40, "speed_km_per_s": 2.5, "lifetime_ps": 4.1, "percent_of_heat": 1.8}], "heat_capacity_weighted_anharmonic_linewidth_percent_of_frequency": 7.6, "that_linewidth_without_four_phonon_scattering_percent": 5.0, "cubic_forces_at_classical_thermal_displacements_percent_of_harmonic": 16, "four_phonon_percent_of_heat_carrying_phonons_scattering": 21, "tunnelling_percent_of_conductivity": 38}, "structure": {"cell": {"a": 9.001, "b": 12.147, "c": 5.649}, "sites": [["Ca", "8b", 0.197, 0.1042, 0], ["Bi", "4a", 0, 0.4129, 0.0173], ["Ta", "4a", 0, 0.1863, 0.4616], ["O", "4a", 0, 0.0502, 0.3127], ["O", "4a", 0, 0.1843, 0.7918], ["O", "8b", 0.1518, 0.4943, 0.7554], ["O", "8b", 0.1644, 0.2534, 0.3316]], "relaxed_in": "r²SCAN", "starting_structure": "a calculated one from the Open Quantum Materials Database"}, "ground_state": {"method": "r²SCAN", "program": "dft", "energy_above_hull_meV_per_atom": 69, "magnetic_order": "none"}, "notes_on_the_results": {"notes": ["The conductivity would be 22% higher without four-phonon scattering, and 1% lower in the relaxation-time approximation.", "Our own correction for the longest sound waves, which phono3py's mesh samples poorly, gives 9% of the conductivity.", "The grains' walls are taken to scatter every phonon. The conductivity in grains includes 0.44 W/(m K) of tunnelling, which was calculated again with the walls' scattering added to the modes' widths. The values by axis within one grain include tunnelling.", "Tunnelling isn't calculated again for the mean values without four-phonon scattering and with one isotope of each element, but is held at 0.44 W/(m K).", "By the fitted force constants, the lowest optical mode at Γ is 65 cm⁻¹, with 50% of its kinetic energy on Bi, 20% on Ta, 19% on Ca and 10% on O; and the lowest mode of the waves that double the cell, at the zone-boundary point q = (1, 0, 0) ≡ (0, 1, 0), is 10 cm⁻¹, with 36% of its kinetic energy on Ta, 33% on Ca and 25% on O (14% on O1). Under 40 cm⁻¹ the fit can be off by tens of cm⁻¹, and can hide a weak instability. A mode can be low because its atoms are heavy, so these shares needn't show which atom is held most loosely.", "At 300 K its phonons are strongly damped. Heat then also shifts their frequencies, which is left out, and can change the value by a third or more.", "In its harmonic spectrum, by frozen waves, a mode at Γ or on the zone's boundary is too soft, beside the calculation's noise, to be sure of its frequency or that it's real.", "The remaining notes are on the crystal's structure and ground state.", "Without spin–orbit coupling, a wide gap in r²SCAN of an oxide of Bi is typically within about 10% of the measured edge of absorption."]}, "run_times": {"this_property": ["Drawing of randomly displaced supercells: 2 s on 4 vCPUs (AMD EPYC).", "r²SCAN single point, 66 runs: from 9 s (60 atoms, 6 k-points) to 37 s (100 atoms, 2×2×2 k-mesh) on 16 vCPUs (AMD EPYC), summing to 18 min.", "r²SCAN single point, 8 runs: from 21 s (80 atoms, 2 k-points) to 27 s (60 atoms, 4 k-points) on 4 vCPUs (AMD EPYC), summing to 3.1 min.", "r²SCAN DFPT permittivity and Born charges with their ground state (20 atoms, 36 k-points, further k-points of its own for the field's response): 19 s on 16 vCPUs (AMD EPYC).", "phono3py and FourPhonon, phonon Boltzmann transport with three-phonon scattering and randomly sampled four-phonon processes, after a fit of force constants to given forces (20 atoms, 270 three-phonon q-points): 5.7 min on 16 vCPUs (AMD EPYC).", "Together these used 6.5 vCPU-hours."]}}